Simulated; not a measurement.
{"material": "amorphous SiO₂/largely crystalline HfO₂ with an oxide layer of Ga, at 3.6×10¹⁴ cations/cm²", "family": "thinner and thicker dipole layers between amorphous silica and largely crystalline hafnia", "design": {"dopant": "Ga", "codopant": null, "share": 50, "cations": 4}, "added_cations_1e14_per_cm2": {"Ga": 3.63}, "method": "Learned potentials made this structure. NEP89 quenched the two films, and PET-MAD relaxed them, and then, with every mass set to 25 u, melted the middle of the stack at 5000 K, held it at 3200 K for 4.5 ps, cooled it to 1400 K in 9 ps and then to 100 K, and relaxed it. r²SCAN at 500 eV (PAW, Γ point, dipole correction) then relaxed it for up to 12 steps, towards 0.12 eV/Å. Atoms tagged 0 stayed where the potentials put them, and those tagged 2 moved as one body. The undoped stacks' and crystalline oxides' values were calculated beforehand in the DFT code, with the same PAW files. A threshold shift is the vacuum step of a blank, which is the same stack with a layer of HfO₂, less this stack's. The blank's layer has as many cations as this one. What HSE06 adds to the blank is taken from a blank with eight. No cell was tested for whether bonds still join the silica to the hafnia.", "check_against_measurements": "At this dose the method failed its check. With La, Al and Y, mean shifts from the blank were 0.165 V off, where predicting no shift gives 0.166, though the three came out in the measured order. From the stack with no layer, which wasn't the check's zero, they were 0.05 V off. The measured values were interpolated or scaled from other doses, and the other elements and quantities are unchecked at this one. No measured shift was compared for Ga.", "limits": "There is no silicon channel, gate metal or fixed charge, and the layer was put at the interface by hand. The potentials have no explicit long-range electrostatics. PET-MAD's energies favour large dipoles more than r²SCAN's do, so it probably exaggerates differences between layers. The slab's free faces can set its gap. The melt's height is fixed by an assumed volume for each oxide, which the added thickness mostly repeats.", "note": "This is one small glass. Its step scatters from glass to glass by 0.6 to 1.2 V, depending on the layer, so only the mean of many is a prediction. A state's shares are as the DFT code divides it among the atoms, and another division would give other shares.", "zero_of_the_shifts": "The blank only adds HfO₂ to HfO₂, which should shift nothing, yet its vacuum step lies 0.21 ± 0.05 V from that of the stack with no layer, for an unknown cause. So the zero of these shifts is unsure by about that much, and those from the blank were mostly more negative than the measured ones.", "threshold_shift_of_all_cells_V": {"mean": 0.1, "standard_error": 0.074, "cells": 126, "mean_from_the_stack_with_no_layer": 0.311}, "r2SCAN": {"vacuum_step_hafnia_less_silica_eV": -1.317, "slab_gap_eV": 3.969, "highest_filled_state_shares": {"O": 0.96, "Si": 0.0, "Hf": 0.04, "Ga": 0.0}, "lowest_empty_state_shares": {"O": 0.56, "Si": 0.05, "Hf": 0.07, "Ga": 0.32}, "threshold_shift_V": -0.93, "largest_force_left_eV_per_angstrom": 0.092, "dopants": {"Ga": {"effective_coordination_number": 3.87, "oxygen_bond_angstrom": 1.865, "share_of_its_oxygens_on_Si": 0.5, "share_of_its_oxygens_on_Hf": 0.5}}, "Si_O_Si_bridges": 43, "oxygens_on_one_Si": 10, "O_O_bonds": 0}, "structure_from_the_learned_potentials": {"cell_angstrom": [10.5, 10.5, 28.0], "elements": "O O O O Si Si O Si Si Si Si O O Si O O O O Si O O O Si O O O Si Si O Si Si Si Si O O O O Si O O O Si O Si O O O O Si O O O O O O Si Si O Si O O O O O Si O O O O Si O O Hf O O O O O O O O O O O O O O Hf O Hf O Hf O O Hf O O O O O Hf Hf O Hf O O O O O Hf O Hf Hf Hf O Hf O Hf O Hf O O O O O O Hf Hf Hf O Hf O O O Hf Hf Hf O O O O Hf Hf O O Ga O O Ga O Ga O O Ga", "tags": "1110011010111111010010010010010001010111011110111000001101001110101001011121111211222112221122121211212122222221122212121212111222121121211211121111111111", "positions_angstrom": [[1.432, 5.042, 11.601], [3.154, 4.146, 16.978], [4.962, 4.249, 13.473], [1.158, 9.436, 7.506], [10.282, 9.322, 8.313], [7.743, 7.29, 11.396], [7.404, 8.703, 10.692], [3.871, 9.848, 6.821], [5.381, 2.695, 13.479], [7.702, 5.45, 6.772], [3.93, 0.194, 9.728], [4.516, 6.625, 11.353], [1.05, 7.012, 10.035], [0.093, 8.024, 10.849], [0.29, 9.037, 14.87], [10.154, 3.174, 14.251], [6.388, 6.367, 6.573], [6.436, 9.852, 12.822], [8.786, 3.986, 9.165], [4.925, 8.612, 6.651], [10.229, 4.589, 9.608], [4.45, 1.598, 9.142], [5.206, 7.167, 7.334], [1.464, 2.236, 12.513], [5.641, 7.363, 8.899], [8.546, 9.056, 5.733], [6.68, 8.598, 13.834], [4.771, 2.083, 7.629], [7.656, 3.997, 6.038], [1.109, 5.365, 10.038], [1.164, 9.407, 5.895], [3.706, 4.853, 8.229], [9.131, 0.048, 6.136], [4.869, 4.904, 9.382], [3.899, 6.18, 7.293], [7.792, 3.444, 10.298], [9.299, 10.493, 7.765], [7.789, 2.27, 11.394], [10.194, 0.514, 13.37], [5.235, 9.773, 16.463], [9.624, 7.906, 7.852], [2.695, 1.162, 12.393], [2.928, 9.208, 15.348], [10.415, 2.119, 13.066], [5.143, 9.969, 10.506], [0.422, 7.996, 5.486], [4.093, 1.777, 12.966], [6.948, 6.062, 10.745], [5.471, 6.241, 10.092], [3.931, 3.467, 7.397], [6.352, 2.299, 7.497], [4.395, 0.877, 6.586], [0.125, 0.099, 5.429], [2.744, 9.601, 5.636], [5.257, 8.07, 14.443], [6.593, 10.006, 11.199], [9.46, 7.758, 6.216], [10.392, 9.334, 9.924], [7.792, 2.586, 6.843], [8.871, 6.288, 5.996], [9.303, 2.371, 11.929], [6.617, 2.537, 12.445], [9.322, 7.082, 11.21], [8.246, 1.367, 5.853], [0.701, 9.744, 13.448], [8.867, 2.793, 8.054], [6.005, 2.234, 14.916], [2.251, 5.004, 8.928], [7.91, 5.144, 8.378], [4.336, 8.597, 15.707], [3.472, 9.816, 8.408], [2.827, 0.598, 10.853], [1.88, 2.495, 17.312], [2.874, 6.276, 13.902], [1.486, 9.445, 22.568], [6.434, 7.526, 17.128], [0.535, 9.729, 18.491], [8.418, 6.016, 15.53], [8.478, 5.831, 18.822], [6.728, 5.947, 22.571], [3.291, 9.28, 18.847], [0.596, 8.529, 12.321], [1.8, 7.695, 20.751], [9.543, 9.45, 22.518], [9.54, 5.954, 22.526], [1.187, 7.752, 17.053], [3.205, 2.449, 18.922], [5.58, 0.697, 22.14], [4.33, 4.204, 20.558], [8.172, 5.95, 21.049], [5.902, 9.47, 18.79], [4.831, 7.636, 18.543], [4.33, 0.697, 20.553], [7.056, 4.199, 20.755], [7.254, 5.75, 17.232], [7.055, 0.698, 20.755], [3.221, 5.977, 18.886], [4.286, 5.957, 22.516], [8.061, 0.745, 16.94], [0.633, 4.378, 16.682], [5.584, 4.199, 22.143], [4.423, 0.406, 18.39], [7.054, 7.699, 20.758], [4.612, 4.086, 18.398], [1.803, 0.697, 20.751], [9.582, 0.699, 20.565], [9.542, 2.448, 22.52], [6.729, 9.449, 22.571], [1.801, 4.201, 20.746], [2.918, 9.446, 21.035], [4.287, 9.45, 22.508], [9.641, 0.848, 18.385], [1.505, 9.772, 16.61], [0.338, 0.697, 22.146], [9.582, 4.201, 20.566], [5.58, 7.698, 22.144], [2.182, 10.373, 13.249], [0.338, 4.198, 22.147], [9.061, 8.105, 16.968], [0.336, 7.696, 22.149], [0.5, 2.535, 18.736], [1.484, 5.944, 22.569], [8.536, 9.51, 18.917], [1.485, 2.451, 22.562], [5.977, 4.287, 16.818], [5.606, 2.132, 18.053], [6.971, 2.475, 16.622], [2.921, 5.948, 21.038], [8.17, 9.449, 21.047], [4.288, 2.449, 22.507], [9.801, 4.188, 18.474], [6.729, 2.448, 22.567], [5.728, 5.796, 18.794], [7.463, 0.798, 10.782], [8.172, 2.448, 21.046], [10.206, 7.887, 18.56], [2.919, 2.45, 21.033], [8.574, 3.85, 16.748], [8.452, 2.517, 18.927], [9.583, 7.696, 20.565], [0.54, 5.933, 18.672], [2.058, 5.962, 17.273], [7.306, 9.338, 17.215], [4.33, 7.697, 20.555], [2.927, 0.789, 17.004], [9.755, 4.629, 15.292], [3.903, 7.32, 16.721], [0.414, 1.048, 16.667], [4.247, 5.753, 12.896], [7.776, 8.892, 14.992], [1.303, 5.988, 13.129], [7.346, 7.378, 12.97], [10.488, 6.195, 14.331], [9.351, 7.657, 15.159]]}, "structure_after_r2SCAN": {"cell_angstrom": [10.5, 10.5, 28.0], "elements": "O O O O Si Si O Si Si Si Si O O Si O O O O Si O O O Si O O O Si Si O Si Si Si Si O O O O Si O O O Si O Si O O O O Si O O O O O O Si Si O Si O O O O O Si O O O O Si O O Hf O O O O O O O O O O O O O O Hf O Hf O Hf O O Hf O O O O O Hf Hf O Hf O O O O O Hf O Hf Hf Hf O Hf O Hf O Hf O O O O O O Hf Hf Hf O Hf O O O Hf Hf Hf O O O O Hf Hf O O Ga O O Ga O Ga O O Ga", "tags": "1110011010111111010010010010010001010111011110111000001101001110101001011121111211222112221122121211212122222221122212121212111222121121211211121111111111", "positions_angstrom": [[1.425, 5.059, 11.544], [3.36, 3.723, 16.782], [5.172, 4.192, 13.6], [1.158, 9.436, 7.506], [10.282, 9.322, 8.313], [7.868, 7.202, 11.237], [7.477, 8.632, 10.606], [3.871, 9.848, 6.821], [5.501, 2.618, 13.492], [7.702, 5.45, 6.772], [3.975, 0.169, 9.719], [4.683, 6.574, 11.446], [1.134, 7.01, 9.89], [0.222, 7.99, 10.764], [0.413, 8.816, 14.735], [10.08, 2.824, 14.174], [6.388, 6.367, 6.573], [6.471, 9.615, 12.777], [8.786, 3.986, 9.165], [4.925, 8.612, 6.651], [10.226, 4.593, 9.586], [4.45, 1.598, 9.142], [5.206, 7.167, 7.334], [1.514, 2.134, 12.476], [5.641, 7.363, 8.899], [8.546, 9.056, 5.733], [6.809, 8.323, 13.703], [4.771, 2.083, 7.629], [7.656, 3.997, 6.038], [1.107, 5.369, 9.993], [1.164, 9.407, 5.895], [3.706, 4.853, 8.229], [9.131, 0.048, 6.136], [4.862, 4.907, 9.384], [3.899, 6.18, 7.293], [7.804, 3.404, 10.288], [9.299, 10.493, 7.765], [7.835, 2.19, 11.34], [10.26, 0.271, 13.123], [5.43, 9.313, 16.241], [9.624, 7.906, 7.852], [2.781, 1.103, 12.406], [3.105, 8.758, 15.125], [10.45, 1.9, 12.924], [5.189, 9.909, 10.46], [0.422, 7.996, 5.486], [4.158, 1.77, 12.963], [7.038, 5.998, 10.607], [5.51, 6.22, 10.092], [3.931, 3.467, 7.397], [6.352, 2.299, 7.497], [4.395, 0.877, 6.586], [0.125, 0.099, 5.429], [2.744, 9.601, 5.636], [5.41, 7.579, 14.232], [6.634, 9.894, 11.158], [9.46, 7.758, 6.216], [10.45, 9.339, 9.922], [7.792, 2.586, 6.843], [8.871, 6.288, 5.996], [9.39, 2.217, 11.76], [6.715, 2.483, 12.432], [9.45, 7.052, 11.098], [8.246, 1.367, 5.853], [0.834, 9.586, 13.361], [8.867, 2.793, 8.054], [6.13, 1.952, 14.844], [2.251, 5.004, 8.928], [7.91, 5.144, 8.378], [4.496, 8.154, 15.533], [3.472, 9.816, 8.408], [2.897, 0.512, 10.883], [2.116, 2.076, 17.116], [3.015, 6.036, 13.965], [1.76, 9.011, 22.385], [6.657, 7.13, 16.978], [0.766, 9.324, 18.297], [8.5, 5.65, 15.331], [8.741, 5.448, 18.657], [7.002, 5.512, 22.388], [3.535, 8.851, 18.666], [0.856, 8.368, 12.225], [2.074, 7.26, 20.568], [9.818, 9.016, 22.335], [9.814, 5.52, 22.342], [1.415, 7.355, 16.868], [3.444, 2.022, 18.729], [5.855, 0.263, 21.956], [4.605, 3.77, 20.375], [8.447, 5.516, 20.866], [6.122, 9.091, 18.594], [5.061, 7.239, 18.363], [4.605, 0.263, 20.37], [7.33, 3.765, 20.572], [7.454, 5.345, 17.112], [7.329, 0.264, 20.572], [3.465, 5.529, 18.68], [4.561, 5.523, 22.333], [8.277, 0.343, 16.769], [0.824, 4.02, 16.458], [5.859, 3.764, 21.96], [4.64, 0.011, 18.217], [7.329, 7.265, 20.574], [4.808, 3.701, 18.225], [2.078, 0.263, 20.568], [9.857, 0.264, 20.382], [9.816, 2.014, 22.337], [7.004, 9.015, 22.388], [2.075, 3.767, 20.562], [3.193, 9.012, 20.852], [4.562, 9.015, 22.325], [9.878, 0.439, 18.196], [1.709, 9.373, 16.415], [0.612, 0.262, 21.963], [9.856, 3.767, 20.383], [5.854, 7.264, 21.96], [2.279, 10.332, 13.314], [0.613, 3.763, 21.964], [9.278, 7.71, 16.779], [0.61, 7.261, 21.966], [0.743, 2.139, 18.536], [1.759, 5.509, 22.386], [8.777, 9.08, 18.739], [1.759, 2.016, 22.379], [6.184, 3.88, 16.711], [5.842, 1.698, 17.901], [7.202, 2.089, 16.5], [3.195, 5.514, 20.855], [8.445, 9.014, 20.864], [4.562, 2.015, 22.324], [10.053, 3.797, 18.294], [7.003, 2.014, 22.384], [5.966, 5.403, 18.65], [7.466, 0.714, 10.774], [8.447, 2.014, 20.862], [10.44, 7.468, 18.366], [3.194, 2.016, 20.85], [8.763, 3.515, 16.638], [8.699, 2.093, 18.742], [9.857, 7.261, 20.382], [0.798, 5.52, 18.483], [2.278, 5.555, 17.053], [7.525, 8.944, 17.055], [4.604, 7.263, 20.372], [3.144, 0.364, 16.818], [9.88, 4.336, 15.144], [4.121, 6.883, 16.542], [0.628, 0.662, 16.482], [4.572, 5.803, 13.091], [7.897, 8.572, 14.872], [1.502, 5.963, 13.074], [7.54, 7.182, 12.823], [10.635, 5.969, 14.238], [9.45, 7.298, 14.98]]}, "run_times": ["melt and quench of 2 cells with the learned potential PET-MAD, 64 runs (154 atoms): 1,950 to 4,652 s each on 4 vCPUs (AMD EPYC, Intel Xeon).", "r²SCAN relaxation, 128 runs (154 atoms): 86 to 663 s each on 16 vCPUs (AMD EPYC, Intel Xeon).", "HSE06 single point, 4 runs (154 atoms): 330 to 685 s each on 16 vCPUs (AMD EPYC, Intel Xeon)."]}